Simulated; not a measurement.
{"formula": "Ta6CrRu3", "space_group": "P2_1/m", "property": "plasma frequency and Fermi velocity", "method": {"name": "r²SCAN", "program": "The DFT code and BoltzTraP2 26.3.1", "known_error": "In our tests on 28 metals, its plasma frequencies missed the measured ones by 13% in the median and were mostly too high, most of all in the magnets Fe and FeSn, at 1.7 and 2.6 times the measured."}, "notes": ["BoltzTraP2 interpolated the bands from 1320 irreducible k-points. The sums over the Fermi surface are at 300 K, without spin–orbit coupling. The plasma frequency is Drude's, unscreened. All electrons are taken to have one mean free path λ, which isn't calculated. Correlations that make electrons heavier are left out.", "The remaining notes are on the crystal's structure and ground state.", "r²SCAN puts the magnetic metals Cr, Fe and Co too low in energy beside many of their compounds, so one that has been made can seem unstable, most of all where that element is among its competing phases."], "values": {"plasma_frequency_eV": 3.21, "rms_fermi_velocity_1e5_m_per_s": 4.42, "resistivity_times_mean_free_path_1e-16_ohm_m2": 23.1, "lowest_plasma_frequency_eV": 3.0, "highest_plasma_frequency_eV": 3.38, "resistivity_times_mean_free_path_along_best_axis_1e-16_ohm_m2": 21.1, "resistivity_times_mean_free_path_along_worst_axis_1e-16_ohm_m2": 25.2}, "structure": {"cell": {"a": 7.769, "b": 4.464, "c": 9.501, "beta": 105.58}, "sites": [["Ta", "2e", 0.0481, 0.25, 0.3985], ["Ta", "2e", 0.26, 0.25, 0.9998], ["Ta", "2e", 0.349, 0.25, 0.301], ["Ta", "2e", 0.448, 0.25, 0.6046], ["Ta", "2e", 0.645, 0.25, 0.1925], ["Ta", "2e", 0.8481, 0.25, 0.8042], ["Cr", "2e", 0.5479, 0.25, 0.9005], ["Ru", "2e", 0.1467, 0.25, 0.7011], ["Ru", "2e", 0.7574, 0.25, 0.4968], ["Ru", "2e", 0.9478, 0.25, 0.0991]], "relaxed_in": "r²SCAN", "starting_structure": "a calculated one from the Alexandria database"}, "ground_state": {"method": "r²SCAN", "program": "dft", "energy_above_hull_meV_per_atom": 27, "magnetic_order": "none"}, "notes_on_the_results": {"notes": ["The plasma frequency is 3.38 eV at 5° from the normal to the ab plane, 3.24 along b and 3.00 at 5° from a, with a root mean square of 3.21. On their own k-mesh, these sums have 0.32 states per eV and atom at the Fermi level.", "The resistivity times λ is 21.1 × 10⁻¹⁶ Ω m² at 7° from c, 23.4 along b and 25.2 at 7° from the normal to the bc plane, with a harmonic mean of 23.1."]}, "run_times": {"this_property": ["r²SCAN single point with band energies, 8 runs (20 atoms, 144 k-points): from 35 s (bands at 72 k-points) to 1.8 min (bands at 320 k-points) on 16 vCPUs (Intel Xeon), summing to 8.7 min.", "BoltzTraP2, band interpolation and Boltzmann transport, 4 runs (20 atoms, 9 bands): from 4 s (72 irreducible k-points) to 16 s (1,320 irreducible k-points) on 4 vCPUs (Intel Xeon), summing to 30 s.", "Together these used 2.3 vCPU-hours."]}}